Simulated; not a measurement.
{"formula": "La8Sb5As", "space_group": "I-4", "property": "Bader charges", "method": {"name": "r²SCAN+rVV10, with Bader's analysis of the density", "program": "our DFT code", "known_error": "In our tests on over 100 crystals, our DFT code's and VASP's mean charges of an element differed by 0.01 e in the median, and by about 0.3 e at most, in perchlorates, where our DFT code's match a calculation with all the electrons."}, "notes": ["A Bader charge is not an oxidation state: in a salt it's usually smaller, and in an alloy it also counts how the atoms share the space.", "Our own script averages the atoms' charges, and gives any maximum of the density on a bond between two like atoms of a non-metal or metalloid to those atoms.", "Electrons between the atoms, as in an electride, count as an atom's unless the density has a maximum there.", "The values leave out spin–orbit coupling."], "values": {"mean_charges_e": {"La": 1.32, "Sb": -1.74, "As": -1.83}, "mean_basin_volumes_Å3": {"La": 25.4, "Sb": 40.8, "As": 34.6}}, "structure": {"cell": {"a": 9.57, "c": 9.648}, "sites": [["La", "8g", 0.0702, 0.3224, 0.9484], ["La", "8g", 0.0713, 0.1925, 0.3005], ["Sb", "2a", 0, 0, 0], ["Sb", "8g", 0.1203, 0.2472, 0.626], ["As", "2c", 0, 0.5, 0.25]], "relaxed_in": "r²SCAN+rVV10", "starting_structure": "a calculated one from the Alexandria database"}, "ground_state": {"method": "r²SCAN+rVV10", "program": "our DFT code", "energy_above_hull_meV_per_atom": 18, "magnetic_order": "none"}, "run_times": {"this_property": ["Our DFT code, r²SCAN+rVV10 single point with Bader charges (14 atoms, 6×6×6 k-mesh): 34 s on 16 vCPUs (AMD EPYC)."]}}